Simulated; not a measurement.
{"formula": "RbOH", "space_group": "Cmc2_1", "property": "second-order optical susceptibility", "method": {"name": "r²SCAN perturbation theory to third order, for the electrons at low frequency with the ions held", "program": "The DFT code, with our own scripts for the figures over directions", "known_error": "In our tests on 17 crystals with gaps over 1.5 eV in r²SCAN, a main entry was typically 15% from the one measured with infrared light and at worst 3 times it, in NaNO₂, and small entries were far rougher."}, "notes": ["The response has local fields but no excitons, and keeps r²SCAN's own gap, which is about 4.3 eV on its k-mesh, though a mesh can miss the band edges.", "d is half of χ⁽²⁾, in Voigt's notation with x, y and z along a, b and c. Symmetry, and Kleinman's at low frequency, gives the entries that aren't listed, and all change sign in the inverted crystal.", "A powder's d is Kurtz and Perry's root mean square over orientations, which ignores phase matching. The largest d is a size, without its sign.", "Miller's ratio is the powder's d over the cube of the mean linear susceptibility.", "The groups that contain hydrogen are held in one orientation here. In a real crystal such groups often turn or are disordered, which can average their share of the effect away.", "The remaining notes are on the crystal's structure and ground state.", "The gap in r²SCAN is typically 20 to 30% too narrow, by our tests."], "values": {"powder_d_pm_per_V": 0.68, "largest_d_with_pump_and_harmonic_polarised_alike_pm_per_V": 1.07, "light_polarised_for_that_d": "at θ = 38° from z and φ = 90° from x", "d_pm_per_V": {"d33": -0.94, "d32": -0.68, "d31": -0.13}, "refractive_indices_for_light_polarised": {"along a": 1.572, "along b": 1.571, "along c": 1.577}, "miller_ratio_pm_per_V": 0.213}, "structure": {"cell": {"a": 4.121, "b": 10.845, "c": 4.217}, "sites": [["Rb", "4a", 0, 0.1381, 0], ["O", "4a", 0, 0.3995, 0.0232], ["H", "4a", 0, 0.4656, 0.8678]], "relaxed_in": "r²SCAN", "starting_structure": "a calculated one from the Materials Project"}, "ground_state": {"method": "r²SCAN", "program": "dft", "energy_above_hull_meV_per_atom": 0, "magnetic_order": "none"}, "run_times": {"this_property": ["r²SCAN DFPT Raman tensors and χ⁽²⁾ with their ground state (6 atoms, 4×4×4 k-mesh, 6×6×6 k-mesh for the density and further k-points of its own for the field's response): 20 s on 16 vCPUs (AMD EPYC)."]}}